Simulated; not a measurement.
{"formula": "RbMgInBr4", "space_group": "P2_1/m", "property": "electric field gradients and quadrupole couplings", "method": {"name": "r²SCAN+rVV10", "program": "dft", "known_error": "In our tests on 74 crystals, 83 quadrupole couplings of various elements lay typically 10% from the measured ones, and within 25% four times in five, though small ones can be far off."}, "notes": ["The gradients are for atoms at rest. Vzz is the tensor's principal value of largest size. A coupling is the size of eQVzz/h, for the isotope's tabulated quadrupole moment Q (Stone, IAEA, INDC(NDS)-0833, 2021). A site's number counts its element's sites in the structure's order.", "Spin–orbit coupling is left out, which can move the gradients at and beside In. In our tests it moved some heavy elements' by next to nothing, and Bi's in Bi₂Se₃ by over half.", "The remaining notes are on the crystal's structure and ground state.", "The gap of a halide in r²SCAN+rVV10 is typically 25 to 35% too narrow, by our tests."], "caution": "Some of these results are doubtful; see the notes after them.", "values": {"sites": {"Rb": {"Vzz_1e21_V_per_m2": -2.18, "asymmetry": 0.25, "isotope": "87Rb", "quadrupole_coupling_size_MHz": 7.05, "highest_NQR_line_MHz": 3.56}, "Mg": {"Vzz_1e21_V_per_m2": -0.22, "asymmetry": 0.3, "isotope": "25Mg", "quadrupole_coupling_size_MHz": 1.07, "highest_NQR_line_MHz": 0.316}, "In": {"Vzz_1e21_V_per_m2": 3.53, "asymmetry": 0.94, "isotope": "115In", "quadrupole_coupling_size_MHz": 66.0, "highest_NQR_line_MHz": 10.2}, "Br1": {"Vzz_1e21_V_per_m2": 10.5, "asymmetry": 0.05, "Vzz_axis": "towards a neighbouring Mg", "isotope": "79Br", "quadrupole_coupling_size_MHz": 78.7, "highest_NQR_line_MHz": 39.4}, "Br2": {"Vzz_1e21_V_per_m2": -9.04, "asymmetry": 0.75, "Vzz_axis": "along b", "isotope": "79Br", "quadrupole_coupling_size_MHz": 67.5, "highest_NQR_line_MHz": 36.7}, "Br3": {"Vzz_1e21_V_per_m2": -7.85, "asymmetry": 0.67, "Vzz_axis": "at 87° to its shortest bond (to Mg)", "isotope": "79Br", "quadrupole_coupling_size_MHz": 58.6, "highest_NQR_line_MHz": 31.5}}}, "structure": {"cell": {"a": 6.88, "b": 7.484, "c": 9.976, "beta": 111.87}, "sites": [["Rb", "2e", 0.1848, 0.25, 0.4164], ["Mg", "2e", 0.7102, 0.25, 0.7921], ["In", "2e", 0.3307, 0.25, 0.9938], ["Br", "2e", 0.946, 0.25, 0.6579], ["Br", "2e", 0.9083, 0.25, 0.0584], ["Br", "4f", 0.5241, 0.0127, 0.2796]], "relaxed_in": "r²SCAN+rVV10", "starting_structure": "a calculated one from the Alexandria database"}, "ground_state": {"method": "r²SCAN+rVV10", "program": "dft", "energy_above_hull_meV_per_atom": 51, "magnetic_order": "none"}, "notes_on_the_results": {"notes": ["By Löwdin's projections, Br1's p orbital along the axis of Vzz holds 1.86 electrons, and the two across it 1.92 each on average; Br2's p orbital along the axis of Vzz holds 1.92 electrons, and the two across it 1.84 each on average; Br3's p orbital along the axis of Vzz holds 1.92 electrons, and the two across it 1.85 each on average. These counts move charge from anions to cations, so they compare only between sites with like neighbours, and to about 0.03 electron. In our tests an imbalance of under 0.2 electron followed the gradient poorly.", "Where the asymmetry is near 1, Vzz's sign and axis say little."]}, "run_times": {"this_property": ["r²SCAN+rVV10 single point with electric field gradients (14 atoms, 90 k-points): 8 s on 16 vCPUs (Intel Xeon).", "r²SCAN+rVV10 single point (14 atoms, 90 k-points): 13 s on 16 vCPUs (Intel Xeon).", "Together these used 5.6 vCPU-minutes."]}}